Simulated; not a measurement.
{"material": "rutile TiO₂ with 2 Y for Ti and 2 F for O in 8 formula units, in the lowest arrangement found, stress-free", "wanted": "its energy against competing phases", "series": ["rutile TiO₂ with 2 M for Ti and 2 F for O in 8 formula units, in the lowest arrangement found, stress-free: M changes", "rutile TiO₂ with 2 Y for Ti in 8 formula units, made neutral, in the lowest arrangement found, stress-free: what makes it neutral changes", "rutile TiO₂ with n times 1 Y for Ti and 1 F for O, in the lowest arrangement found, stress-free: the share changes"], "method": "Plane-wave PAW DFT in VASP 6.6.1 (a patched build, r10 and r13), at 0 K and without spin, in a neutral periodic cell, Ti₆Y₂O₁₄F₂. It has a cutoff of 600 eV, mostly the GW potentials, a correction for Pulay stress, and 16 k-points, moved a quarter of a step off Γ. The learned potential PET-MAD relaxed all 96 distinct arrangements of the added and missing atoms. It then searched for distortions from 222 shaken starts, and PBEsol relaxed its lowest 7 minima and went on from the lowest. The arrangements had two searches, of which the second and longer favoured symmetric ones, and replaced the first only if PBEsol put it 3 meV per formula unit lower. As the cell repeats, its added Y atoms form endless sheets of sites under 4.7 Å apart, with the arrangement that is lowest in r²SCAN+rVV10 and the LDA. Each functional relaxed the atoms and the lattice itself, and went on downhill wherever a vibration at Γ was unstable, alone or with a strain, whose stiffness was taken from the learned potential. So only distortions with this cell's period were tried. PBEsol had put 2 other forms of the rutile cell, with up to 5.0% less volume, within 18 meV per formula unit of its own, so r²SCAN+rVV10 and the LDA then relaxed them too. Since the functionals then had different forms of the rutile cell, PBEsol relaxed another functional's form too. That gave no minimum of this phase over 0.5 meV per formula unit below the one that each functional already had, which may be such a form itself. Each functional's values are for the lowest minimum of this phase that it reached, to within 0.5 meV per formula unit, and any force constants that it takes from PBEsol are for PBEsol's own relaxation of that form or of its start. Each other phase has its own search and relaxations, in a cell and on a k-mesh of its own. The α-PbO₂-type cell had no test of its vibrations in DFT. HSE06's energies are for the r²SCAN+rVV10 structures, as PBEsol's on a fine k-mesh plus the hybrid's change from it on a coarse one. For the rutile cell it has the lower of two: on the form that r²SCAN+rVV10 kept, and on that functional's relaxation of the one that PBEsol had chosen.", "definitions": "A formula unit is that of the undoped host, TiO₂, with its share of any added or missing atoms. Energies have no zero-point or thermal part, and no surfaces. A cell's framework is the bonds of the cations on Ti's sites, up to 1.3 times each one's mean length. The cell counts as its phase while it keeps most of the ideal framework's bonds, gains few others, and keeps roughly its shape, so it may be tilted, distorted, or rebuilt around a dopant. Coordinations are Hoppe's effective ones.", "known_errors": ["Against measurements, where the first method is judged by marks that were set beforehand.", "The enthalpy from undoped rutile to anatase, brookite and α-PbO₂-type TiO₂, in r²SCAN+rVV10, PBEsol, the LDA and HSE06: 3 changes are off by 169%, 287%, 240% and 305% of their mean size (mark 50%); the sign is right in 0, 0, 0 and 0 of 3 (mark 100%). That misses.", "Every method here puts undoped anatase, brookite and α-PbO₂-type TiO₂ below rutile, though all three are measured to lie above it.", "In four cases, finer k-meshes moved these energies by up to 1.5 meV per formula unit (6% of that difference), and HSE06's by up to 4 meV (1% of that one).", "A doped cell is one arrangement, and not an average over them. So the arrangement, and the cell's shape, can decide the sign of a change, and of a trend with the share.", "The learned potential slightly favours polar forms. Of the first 135 cells that were searched again from another seed, two ended lower, by 1 and 4 meV per formula unit. "], "doubts": ["Some of these results are doubtful; see the notes after them."], "the anatase phase's energy over the rutile one's, in meV per formula unit": {"r²SCAN+rVV10": -107.3, "PBEsol": -118.8, "LDA": -125.9, "HSE06": -145.6, "methods_agree_on_the_sign": "yes"}, "the α-PbO₂-type phase's energy over the rutile one's, in meV per formula unit": {"r²SCAN+rVV10": -197.6, "PBEsol": -167.4, "LDA": -208.4, "HSE06": -153.3, "methods_agree_on_the_sign": "yes"}, "changes": {"from": "rutile TiO₂, stress-free", "the anatase phase's energy over the rutile one's, in meV per formula unit": {"r²SCAN+rVV10": -103.0, "PBEsol": -56.0, "LDA": -91.3, "HSE06": -54.3, "methods_agree_on_the_sign": "yes"}, "the α-PbO₂-type phase's energy over the rutile one's, in meV per formula unit": {"r²SCAN+rVV10": -171.0, "PBEsol": -145.0, "LDA": -179.9, "HSE06": -147.1, "methods_agree_on_the_sign": "yes"}}, "each_phase_in_r²SCAN+rVV10": {"rutile": {"space_group": "Amm2", "a_b_c_A": [4.739, 4.739, 3.119], "volume_per_formula_unit_A3": 34.89, "mean_bond_A_and_coordination": {"Ti": [1.93, 5.4], "Y": [2.224, 5.9]}, "framework's_bonds": {"ideal": 48, "lost": 2, "new": 0}, "largest_shift_from_an_ideal_site_A": 0.35, "HSE06_gap_eV": 3.93}, "anatase": {"space_group": "P-1", "a_b_c_A": [3.741, 3.661, 10.804], "volume_per_formula_unit_A3": 36.53, "mean_bond_A_and_coordination": {"Ti": [1.903, 5.3], "Y": [2.313, 6.7]}, "framework's_bonds": {"ideal": 48, "lost": 2, "new": 2}, "largest_shift_from_an_ideal_site_A": 1.06, "HSE06_gap_eV": 4.07}, "α-PbO₂-type": {"space_group": "Cc", "a_b_c_A": [4.687, 5.513, 5.117], "volume_per_formula_unit_A3": 33.01, "mean_bond_A_and_coordination": {"Ti": [1.935, 5.5], "Y": [2.321, 7.6]}, "framework's_bonds": {"ideal": 48, "lost": 0, "new": 4}, "largest_shift_from_an_ideal_site_A": 0.64, "HSE06_gap_eV": 4.64}}, "notes_on_the_results": {"doubts": ["The rutile cell ends in another form in PBEsol than in r²SCAN+rVV10 and the LDA, so their values are for different structures, in which some distances differ by about 1.8 Å or more, even at one volume.", "The rutile cell is partly rebuilt, since in PBEsol its framework has 2 bonds that the ideal phase lacks.", "The anatase cell is partly rebuilt, since its framework has 2 bonds that the ideal phase lacks.", "The α-PbO₂-type cell is partly rebuilt, since its framework has 4 bonds that the ideal phase lacks."]}, "run_times": ["a search with the learned potential PET-MAD, 3 runs (24 atoms): 170 to 290 s each on 16 vCPUs (AMD EPYC).", "a search with the learned potential PET-MAD, 3 runs (24 atoms): 143 to 470 s each on 32 vCPUs (AMD EPYC, Intel Xeon).", "PBEsol relaxation in VASP, 19 runs (24 atoms): 78 to 626 s each on 16 vCPUs (AMD EPYC, Intel Xeon).", "PBEsol forces on displaced atoms in VASP, 18 runs (24 atoms): 641 to 1,446 s each on 16 vCPUs (AMD EPYC, Intel Xeon).", "r²SCAN+rVV10 relaxation in VASP, 8 runs (24 atoms): 399 to 1,365 s each on 16 vCPUs (AMD EPYC, Intel Xeon).", "PBEsol permittivity and Born charges by perturbation theory in VASP, 4 runs (24 atoms): 801 to 1,511 s each on 16 vCPUs (AMD EPYC).", "r²SCAN+rVV10 forces on displaced atoms in VASP, 27 runs (24 atoms): 489 to 1,336 s each on 16 vCPUs (AMD EPYC, Intel Xeon).", "LDA relaxation in VASP, 7 runs (24 atoms): 106 to 1,233 s each on 16 vCPUs (AMD EPYC, Intel Xeon).", "LDA forces on displaced atoms in VASP, 13 runs (24 atoms): 87 to 1,260 s each on 16 vCPUs (AMD EPYC, Intel Xeon).", "r²SCAN+rVV10 relaxation under constant forces in VASP (24 atoms): 1,252 s on 16 vCPUs (Intel Xeon).", "r²SCAN+rVV10 levels on a fine mesh in VASP (24 atoms): 583 s on 16 vCPUs (AMD EPYC).", "PBEsol relaxation under constant forces in VASP, 2 runs (24 atoms): 328 to 423 s each on 16 vCPUs (AMD EPYC).", "PBEsol levels on a fine mesh in VASP, 5 runs (24 atoms): 225 to 353 s each on 16 vCPUs (AMD EPYC, Intel Xeon).", "LDA permittivity and Born charges by perturbation theory in VASP (24 atoms): 1,196 s on 16 vCPUs (AMD EPYC).", "LDA relaxation under constant forces in VASP (24 atoms): 311 s on 16 vCPUs (AMD EPYC).", "LDA levels on a fine mesh in VASP (24 atoms): 373 s on 16 vCPUs (AMD EPYC).", "HSE06 single point in VASP, 4 runs (24 atoms): 568 to 840 s each on 32 vCPUs (AMD EPYC, Intel Xeon).", "dielectric-dependent hybrid single point in VASP (24 atoms): 442 s on 32 vCPUs (Intel Xeon)."]}